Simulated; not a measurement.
{"formula": "CdBeO2", "space_group": "Pna2_1", "property": "infrared spectrum", "method": {"name": "r²SCAN, from the harmonic vibrations at Γ and the Born charges", "program": "dft", "known_error": "In our tests of r²SCAN on 200 measured infrared and Raman lines of 41 crystals, half of the frequencies were within 1.6% and nine in ten within 7%, soft ones worst, but no intensity was compared with a measurement."}, "notes": ["By symmetry, the optical modes are 12A2, seen in Raman spectra alone; and 11A1 + 11B1 + 11B2, seen in both Raman and infrared spectra.", "Only a few kinds of bond are examined in naming a mode's motion, so it may also stretch others.", "The lines are at their harmonic, transverse frequencies. Stability away from Γ wasn't calculated. Intensities are areas, averaged over directions and for a mole of the formula as it's written. A relative one has the largest as 100, and is null where symmetry forbids the line. Brackets give the direction of the field that is absorbed. Only the main shares of the kinetic energy are given.", "The remaining notes are on the crystal's structure and ground state.", "The gap of an oxide of Zn, Cd, In or tetravalent Sn in r²SCAN is often half the real one."], "caution": "Some of these results are doubtful; see the notes after them.", "values": {"infrared_active_lines": 33, "strongest_line_cm-1": 715, "its_intensity_km_per_mol": 584, "total_intensity_km_per_mol": 2913, "highest_polar_longitudinal_frequency_cm-1": 863, "lines": [{"frequency_cm-1": 81, "symmetry": "A1 (∥ c)", "relative_intensity": 0, "raman_active": true, "kinetic_energy": "Cd 94%"}, {"frequency_cm-1": 86, "symmetry": "A2", "relative_intensity": null, "raman_active": true, "kinetic_energy": "Cd 84%"}, {"frequency_cm-1": 94, "symmetry": "B1 (∥ a)", "relative_intensity": 0, "raman_active": true, "kinetic_energy": "Cd 86%"}, {"frequency_cm-1": 94, "symmetry": "A2", "relative_intensity": null, "raman_active": true, "kinetic_energy": "Cd 97%"}, {"frequency_cm-1": 110, "symmetry": "A1 (∥ c)", "relative_intensity": 0, "raman_active": true, "kinetic_energy": "Cd 89%"}, {"frequency_cm-1": 128, "symmetry": "B1 (∥ a)", "relative_intensity": 0, "raman_active": true, "kinetic_energy": "Cd 93%"}, {"frequency_cm-1": 129, "symmetry": "B2 (∥ b)", "relative_intensity": 0, "raman_active": true, "kinetic_energy": "Cd 94%"}, {"frequency_cm-1": 134, "symmetry": "B2 (∥ b)", "relative_intensity": 0, "raman_active": true, "kinetic_energy": "Cd 96%"}, {"frequency_cm-1": 136, "symmetry": "A2", "relative_intensity": null, "raman_active": true, "kinetic_energy": "Cd 93%"}, {"frequency_cm-1": 233, "symmetry": "A1 (∥ c)", "relative_intensity": 34, "raman_active": true, "kinetic_energy": "O 60%, Cd 25%"}, {"frequency_cm-1": 233, "symmetry": "B1 (∥ a)", "relative_intensity": 28, "raman_active": true, "kinetic_energy": "O 58%, Cd 26%, Be 16%"}, {"frequency_cm-1": 268, "symmetry": "B2 (∥ b)", "relative_intensity": 32, "raman_active": true, "kinetic_energy": "O 58%, Cd 27%, Be 15%"}, {"frequency_cm-1": 321, "symmetry": "A2", "relative_intensity": null, "raman_active": true, "kinetic_energy": "O 74%"}, {"frequency_cm-1": 322, "symmetry": "A1 (∥ c)", "relative_intensity": 0, "raman_active": true, "kinetic_energy": "O 74%, Be 16%"}, {"frequency_cm-1": 348, "symmetry": "A2", "relative_intensity": null, "raman_active": true, "kinetic_energy": "O 89%"}, {"frequency_cm-1": 360, "symmetry": "B1 (∥ a)", "relative_intensity": 0, "raman_active": true, "kinetic_energy": "O 82%"}, {"frequency_cm-1": 385, "symmetry": "B1 (∥ a)", "relative_intensity": 0, "raman_active": true, "kinetic_energy": "O 87%"}, {"frequency_cm-1": 386, "symmetry": "B2 (∥ b)", "relative_intensity": 0, "raman_active": true, "kinetic_energy": "O 86%"}, {"frequency_cm-1": 392, "symmetry": "A1 (∥ c)", "relative_intensity": 1, "raman_active": true, "kinetic_energy": "O 94%"}, {"frequency_cm-1": 398, "symmetry": "A2", "relative_intensity": null, "raman_active": true, "kinetic_energy": "O 80%, Be 18%"}, {"frequency_cm-1": 428, "symmetry": "B2 (∥ b)", "relative_intensity": 0, "raman_active": true, "kinetic_energy": "O 96%"}, {"frequency_cm-1": 438, "symmetry": "A1 (∥ c)", "relative_intensity": 0, "raman_active": true, "kinetic_energy": "O 88%"}, {"frequency_cm-1": 454, "symmetry": "B1 (∥ a)", "relative_intensity": 0, "raman_active": true, "kinetic_energy": "O 78%, Be 20%"}, {"frequency_cm-1": 472, "symmetry": "A2", "relative_intensity": null, "raman_active": true, "kinetic_energy": "O 95%"}, {"frequency_cm-1": 504, "symmetry": "B2 (∥ b)", "relative_intensity": 0, "raman_active": true, "kinetic_energy": "O 95%"}, {"frequency_cm-1": 504, "symmetry": "A1 (∥ c)", "relative_intensity": 0, "raman_active": true, "kinetic_energy": "O 95%"}, {"frequency_cm-1": 515, "symmetry": "A2", "relative_intensity": null, "raman_active": true, "kinetic_energy": "O 82%, Be 17%"}, {"frequency_cm-1": 540, "symmetry": "B1 (∥ a)", "relative_intensity": 24, "raman_active": true, "kinetic_energy": "O 87%"}, {"frequency_cm-1": 548, "symmetry": "A1 (∥ c)", "relative_intensity": 21, "raman_active": true, "kinetic_energy": "O 80%, Be 20%"}, {"frequency_cm-1": 553, "symmetry": "B2 (∥ b)", "relative_intensity": 7, "raman_active": true, "kinetic_energy": "O 92%"}, {"frequency_cm-1": 562, "symmetry": "A2", "relative_intensity": null, "raman_active": true, "kinetic_energy": "O 85%"}, {"frequency_cm-1": 604, "symmetry": "B1 (∥ a)", "relative_intensity": 9, "raman_active": true, "kinetic_energy": "O 84%, Be 16%"}, {"frequency_cm-1": 616, "symmetry": "B2 (∥ b)", "relative_intensity": 11, "raman_active": true, "kinetic_energy": "Be 55%, O 45%", "motion": "stretches Be–O"}, {"frequency_cm-1": 622, "symmetry": "B1 (∥ a)", "relative_intensity": 87, "raman_active": true, "kinetic_energy": "Be 67%, O 33%", "motion": "stretches Be–O"}, {"frequency_cm-1": 624, "symmetry": "A1 (∥ c)", "relative_intensity": 2, "raman_active": true, "kinetic_energy": "Be 67%, O 33%", "motion": "stretches Be–O"}, {"frequency_cm-1": 667, "symmetry": "A2", "relative_intensity": null, "raman_active": true, "kinetic_energy": "Be 94%", "motion": "stretches Be–O"}, {"frequency_cm-1": 674, "symmetry": "B2 (∥ b)", "relative_intensity": 13, "raman_active": true, "kinetic_energy": "Be 70%, O 30%", "motion": "stretches Be–O"}, {"frequency_cm-1": 676, "symmetry": "A1 (∥ c)", "relative_intensity": 11, "raman_active": true, "kinetic_energy": "Be 96%", "motion": "stretches Be–O"}, {"frequency_cm-1": 692, "symmetry": "B2 (∥ b)", "relative_intensity": 38, "raman_active": true, "kinetic_energy": "Be 61%, O 39%", "motion": "stretches Be–O"}, {"frequency_cm-1": 715, "symmetry": "A2", "relative_intensity": null, "raman_active": true, "kinetic_energy": "Be 66%, O 34%", "motion": "stretches Be–O"}, {"frequency_cm-1": 715, "symmetry": "A1 (∥ c)", "relative_intensity": 100, "raman_active": true, "kinetic_energy": "Be 64%, O 36%", "motion": "stretches Be–O"}, {"frequency_cm-1": 718, "symmetry": "B1 (∥ a)", "relative_intensity": 0, "raman_active": true, "kinetic_energy": "Be 82%, O 18%", "motion": "stretches Be–O"}, {"frequency_cm-1": 733, "symmetry": "B2 (∥ b)", "relative_intensity": 67, "raman_active": true, "kinetic_energy": "Be 72%, O 28%", "motion": "stretches Be–O"}, {"frequency_cm-1": 744, "symmetry": "A2", "relative_intensity": null, "raman_active": true, "kinetic_energy": "Be 67%, O 32%", "motion": "stretches Be–O"}, {"frequency_cm-1": 797, "symmetry": "B1 (∥ a)", "relative_intensity": 11, "raman_active": true, "kinetic_energy": "Be 65%, O 35%", "motion": "stretches Be–O"}]}, "structure": {"cell": {"a": 5.225, "b": 6.414, "c": 5.013}, "sites": [["Cd", "4a", 0.0908, 0.1221, 0], ["Be", "4a", 0.0632, 0.6252, 0.0069], ["O", "4a", 0.0272, 0.5759, 0.3282], ["O", "4a", 0.1252, 0.1712, 0.4382]], "relaxed_in": "r²SCAN", "starting_structure": "a calculated one from the Alexandria database"}, "ground_state": {"method": "r²SCAN", "program": "dft", "energy_above_hull_meV_per_atom": 90, "magnetic_order": "none"}, "notes_on_the_results": {"notes": ["The second strongest line, at 622 cm⁻¹, is 87% as strong as the strongest, so a small error could make them change places.", "The Born charges, as means over directions and each element's atoms, are 2.30 for Cd, 1.88 for Be and −2.09 for O."]}, "run_times": {"this_property": ["r²SCAN DFPT Γ-point phonons, permittivity and Born charges with their ground state (16 atoms, 96 k-points, further k-points of its own for the field's response): 75 s on 16 vCPUs (Intel Xeon)."]}}